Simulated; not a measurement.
{"formula": "Cs2PdI2Br4", "space_group": "I4/mmm", "property": "effective masses", "method": {"name": "r²SCAN+rVV10 without spin–orbit coupling or phonons, as the bare bands' conductivity masses, averaged over each edge's carriers at 300 K", "program": "The DFT code and BoltzTraP2 26.3.1", "known_error": "In our tests against HSE06 with spin–orbit coupling, r²SCAN's mean masses were 8% off for the electrons of 12 semiconductors and 13% off for the holes of nine, which were mostly too light."}, "notes": ["A carrier's mass is the harmonic mean over directions.", "The distance to the next band is the least at one k-point, among the states within 0.1 eV of the edge.", "Spin–orbit coupling on its heavy atoms can change the masses markedly.", "Spin–orbit coupling splits a degenerate valence top, and can make the holes' density-of-states mass lighter.", "Coordinates of k are in the reciprocal axes of the conventional cell.", "The remaining notes are on the crystal's structure and ground state.", "With spin–orbit coupling a gap in r²SCAN+rVV10 is usually too narrow, so it needn't be nearer the real one than the gap without."], "caution": "The crystal's structure or ground state is in some doubt; see the notes after the results.", "structure": {"cell": {"a": 8.414, "c": 8.889}, "sites": [["Cs", "4d", 0, 0.5, 0.25], ["Pd", "2a", 0, 0, 0], ["I", "4e", 0, 0, 0.3382], ["Br", "8h", 0.2066, 0.2066, 0]], "relaxed_in": "r²SCAN+rVV10", "starting_structure": "a measured one from the Crystallography Open Database"}, "values": {"electron_mass_mₑ": 0.19, "electron_masses_by_direction_mₑ": {"in the ab plane": 1.6, "along c": 0.069}, "electron_density_of_states_mass_mₑ": 0.51, "effective_density_of_conduction_states_at_300_K_per_cm3": 9e+18, "conduction_bottom_at": "zone-boundary point k = (0, 0, 1)", "distance_to_the_next_conduction_band_eV": 0.75, "hole_mass_mₑ": 1.2, "hole_masses_by_direction_mₑ": {"in the ab plane": 1.2, "along c": 1.1}, "hole_density_of_states_mass_mₑ": 4.2, "effective_density_of_valence_states_at_300_K_per_cm3": 2.2e+20, "valence_top_at": "Γ", "distance_to_the_next_valence_band_eV": 0.0}, "ground_state": {"method": "r²SCAN+rVV10", "program": "dft", "energy_above_hull_meV_per_atom": 0, "magnetic_order": "none"}, "notes_on_the_results": {"notes": ["Two bands meet at the valence top.", "The remaining notes are on the crystal's structure and ground state.", "In our tests on compounds of Rh, Ir, Pd, Pt or Au with oxygen or a halogen, so narrow a gap in r²SCAN+rVV10 was typically 45 to 65% narrower than HSE06's, which may itself be too wide."]}, "run_times": {"this_property": ["r²SCAN+rVV10 single point with band energies (9 atoms, 72 k-points, bands at 27 k-points): 14 s on 4 vCPUs (AMD EPYC).", "r²SCAN+rVV10 single point with band energies, 5 runs (9 atoms, 72 k-points): from 13 s (bands at 153 k-points) to 18 s (bands at 253 k-points) on 16 vCPUs (AMD EPYC), summing to 76 s.", "BoltzTraP2, band interpolation and Boltzmann transport (9 atoms, 4 bands, 652 irreducible k-points): 16 s on 4 vCPUs (AMD EPYC).", "Together these used 22 vCPU-minutes."]}}